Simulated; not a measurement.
{"formula": "Pb2ZrTiO6", "space_group": "P4mm", "property": "point defect", "of": {"defect": "F on O's site", "site": ["O", "1b", 0.5, 0.5, 0.8516]}, "method": {"name": "HSE06 supercell at one k-point, with the atoms held where r²SCAN left them after a search in PBEsol, and corrected for its size", "program": "VASP 6.6.1, with our DFT code for the band gap and the permittivities, and pydefect 0.10.1 for the correction", "known_error": "Twenty donors' levels were 0.13 eV from measured ones on average, but the eight deeper than 0.1 eV were 0.3 off and the worst 1.2."}, "notes": ["Charges from +1 to −1 were calculated, in a supercell of 80 atoms whose images lie 11.3 Å apart. There, at one mean-value k-point, away from Γ, VASP relaxed nine defect structures with PBEsol, and then, with r²SCAN, the best at each charge that the defect held. A relaxation stops, often at its first step in the second functional, once it is predicted to gain under 4 meV more in the first or 8 meV in the second, and that gain is counted. One that runs out of steps may have up to 50 meV left. The size correction (after Kumagai and Oba) uses a static permittivity of 20 to 161 by axis. Of three sites it is on the one that is lowest at a charge of +1, by 0.04 and 0.32 eV in PBEsol. Its other charges were started only there, and on another site its levels may differ.", "Only the nearest neighbours are listed, so longer bonds may be left out.", "In such a compound of Pb and Ti, HSE06's gap may be too wide as well as too narrow, and the levels' depths err with it.", "The remaining notes are on the crystal's structure and ground state.", "The gap in r²SCAN is typically 20 to 30% too narrow, by our tests.", "With spin–orbit coupling a gap in r²SCAN is usually too narrow, so it needn't be nearer the real one than the gap without."], "caution": "Some of these results are doubtful; see the notes after them.", "structure": {"cell": {"a": 5.646, "c": 4.324}, "sites": [["Pb", "2c", 0.5, 0, 0], ["Zr", "1a", 0, 0, 0.4384], ["Ti", "1b", 0.5, 0.5, 0.4486], ["O", "1a", 0, 0, 0.8948], ["O", "1b", 0.5, 0.5, 0.8516], ["O", "4d", 0.2584, 0.2584, 0.3537]], "relaxed_in": "r²SCAN", "starting_structure": "a calculated one from the Materials Project"}, "values": {"host_band_gap_eV": 3.47, "stable_charges": [1, 0], "further_charges_may_be_stable": true, "transition_levels": [{"charges": "+1/0", "above_valence_band_eV": 2.91, "below_conduction_band_eV": 0.56}]}, "ground_state": {"method": "r²SCAN", "program": "our DFT code", "energy_above_hull_meV_per_atom": 21, "magnetic_order": "none"}, "notes_on_the_results": {"notes": ["VASP then ran HSE06 on two of the defect's structures and on the perfect cell, with the atoms held. Those are the states that were stable in r²SCAN or might become so, and the hybrid hasn't tested any other charge. The valence-band top is the perfect cell's highest level, moved by r²SCAN's step from its k-point to the true top, and the gap of 3.5 eV is HSE06's by our DFT code. These values leave out spin–orbit coupling, which narrows the ground state's gap by 0.18 eV.", "As the Fermi level rises through the gap, the defect's charge goes from +1 to 0. (+1/0) lies 2.91 eV above the valence-band top and 0.56 eV below the conduction-band bottom. No negative state was found to be stable in the gap (but no starting structure put a second electron into the first one's distortion).", "Counting from the valence-band top, the study from r²SCAN's energies, in the same gap, has (+1/0) at 2.78 eV. That study's energy at a charge of 0 isn't plain r²SCAN's, whose self-interaction tends to spread a carrier. The trapped electron's energy is taken from its orbital, as calculated in the same structure without that carrier.", "At a charge of +1, it has 1 Ti at 1.95 Å, where O had 1 Ti at 1.74 Å. At a charge of 0, with one unpaired electron and 90% of the atoms' spin on one Ti, it has 1 Ti at 2.04 Å, where O had 1 Ti at 1.74 Å.", "With self-interaction taken out, the study in r²SCAN traps an electron 0.70 eV from the conduction-band bottom, at a charge of 0. Methods can differ by half an eV or more on such a carrier, even on one structure.", "At a charge of −1 the extra electrons spread widely from each of the search's usual starting structures that settled in PBEsol, whose conduction band lies too low. So three distorted starting structures were relaxed again at a k-point where that band lies 0.40 eV higher. None gave a settled structure with those electrons localised in the gap. A DX centre isn't ruled out."]}, "run_times": {"this_property": ["Our DFT code, r²SCAN single point (10 atoms, 72 k-points): 4 s on 4 vCPUs (AMD EPYC 9R45).", "Our DFT code, HSE06 single point with band energies (10 atoms, 64 k-points, bands at 2 k-points): 24 s on 16 vCPUs (Intel Xeon 6975P-C).", "Our DFT code, r²SCAN single point with band energies (10 atoms, 175 k-points, bands at 4 k-points): 6 s on 4 vCPUs (AMD EPYC).", "Our DFT code, r²SCAN DFPT Γ-point phonons, permittivity and Born charges with their ground state (10 atoms, 72 k-points, further k-points of its own for the field's response): 61 s on 4 vCPUs (Intel Xeon 6975P-C).", "Our DFT code, r²SCAN DFPT Γ-point phonons with their ground state (10 atoms, 250 k-points): 62 s on 4 vCPUs (Intel Xeon 6975P-C).", "pydefect, finite-size charge corrections, 13 runs: 2 to 4 s each on 4 vCPUs, summing to 34 s.", "Its runs, timed or not, include those on the perfect crystal, and the semilocal search for the defect's structures."]}}